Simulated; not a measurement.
{"reaction": "Pd(hfac)2 + H2 → PdH(hfac) + Hhfac", "what": "Exchange of hfac in bis(hexafluoroacetylacetonato)palladium with H2, in the gas", "ligands": {"hfac": "hexafluoroacetylacetonato"}, "about": "Each species is calculated as one uncharged molecule in vacuum, in its lowest form found, whatever its form in a real solid, liquid or vapour. Molecules are chosen to fill series, and some have never been made.", "series": ["Exchange of hfac in Pd(hfac)2 with a co-reactant, in the gas"], "method": {"program": "The DFT code, in Gaussian basis sets, with all electrons and scalar relativity (X2C).", "structures": "Shapes, conformers and spins were searched with the learned potential OrbMol-v2. The lowest few of each spin were then relaxed in PBE0-D3(BJ), which also gave the harmonic vibrations. That used x2c-TZVPPall on C and H, and the energies' basis on other atoms.", "energies": "Single points on those structures, each with a search for lower electronic states, in x2c-TZVPPall (quadruple zeta from K on) with added diffuse functions, and with no counterpoise correction. Open shells are unrestricted, and so is a singlet where that lowers it. Each species has the spin that is lowest in ωB97M-V, which is the main method. ωB97M(2) is a double hybrid. Its second-order term can fail badly for a partly filled d shell, above all in the first row.", "thermal_terms": "An ideal gas at 1 bar, of rigid rotors with PBE0-D3(BJ)'s unscaled harmonic vibrations. The entropy of modes under about 100 cm⁻¹ is damped by Grimme's formula. Only one conformer counts, so entropies and free energies of floppy molecules are rough. All the methods share these terms, and the spin–orbit shift.", "charges_and_bond_orders": "Intrinsic charges and spin populations come from the DFT code's own form of intrinsic atomic orbitals, and bond orders are Wiberg–Mayer indices in similar orbitals.", "spin_orbit_coupling": "Its shift is that of self-consistent two-component PBE0, in a triple-zeta basis with spin–orbit core potentials on heavy atoms. A light degenerate radical has its first-order lowering instead, and a free F, Cl or Br atom has its hydride's shift plus that lowering (an atom's from the DFT code's built-in PBE atom)."}, "check_against_measurements": "This reaction counts as unchecked, as the check had too few cases like it. On 30 measured exchange enthalpies (nearly all the mean, per ligand, of replacing all of a centre's halides, methyls or hydrides with HF or water), ωB97M-V is off by a mean of 5 kJ/mol (11%), and passes the marks that were set beforehand.", "check_of_the_search": "Of 139 random reactions that were searched again, with 2.5 times the effort and other random starts, 0 of 263 species and 2 of 32 saddles came out over 4 kJ/mol lower. The largest fall in a barrier was 41 kJ/mol (13%). The reaction enthalpies moved by a mean of 0.1 kJ/mol (0.04%). That leaves out 1 whose repeat hadn't ended.", "products_less_reactants": {"enthalpy_at_298_K_kJ_per_mol": {"ωB97M-V": 133.8, "PBE0-D3(BJ)": 138.6, "r²SCAN-D4": 168.4, "ωB97M(2)": 156.9}, "agreement": "The 4 values agree on its sign. They span 35 kJ/mol, or 26% of ωB97M-V's.", "its_parts_kJ_per_mol": {"ωB97M-V electronic energy": 121.7, "spin–orbit shift": 0.3, "PBE0-D3(BJ) zero-point energy": 19.0, "heating to 298 K": -7.2}, "PBE0-D3(BJ)_entropy_at_298_K_J_per_mol_K": 107, "ωB97M-V_Gibbs_energy_at_1_bar_kJ_per_mol": {"298 K": 102, "500 K": 79, "700 K": 57}, "D3(BJ)_dispersion's_part_of_PBE0's_value_kJ_per_mol": 10.5}, "barrier": {"path": "One step, in the reactant's spin, in which one molecule of the co-reactant binds to the centre, and passes a hydrogen to the leaving ligand's donor atom. No other mechanism was searched, and one may be faster. Oxidative addition followed by reductive elimination, a common path on a centre with d electrons to spare, wasn't searched.", "search": "It's the lowest found in 24 tries with the learned potential OrbMol-v2, refined in ωB97M-V. Only the potential's own saddle, which lies close by, was followed downhill to both sides.", "check_against_measurements": "This kind of step is unchecked, as the check had no such case. A check on 9 measured activation energies (of β-hydride elimination from alkyls of B, Al and Ga, and of the decay of SiH4, Si2H6 and GeH4) missed its marks, as only 5 gave a saddle in PBE0. With ωB97M-V added for such saddles, 9 of the same cases give one, and ωB97M-V is off by a mean of 10 kJ/mol (6.3%), and most on Si2H6, whose saddle lies under its products. Its changes between like molecules are 83% off, and too few are clear for a verdict.", "notes": ["PBE0-D3(BJ) gave no saddle here that could be followed down to both sides, so for this barrier the structures and vibrations of the saddle and the reactants are ωB97M-V's.", "In enthalpy the saddle lies below the separate products, so parting those takes more than this barrier."], "from_the_separate_reactants_to_the_saddle_without_tunnelling": {"enthalpy_at_298_K_kJ_per_mol": {"ωB97M-V": 95.8, "PBE0-D3(BJ)": 82.8, "r²SCAN-D4": 89.5, "ωB97M(2)": 101.0}, "agreement": "The 4 values agree on its sign. They span 18 kJ/mol, or 19% of ωB97M-V's.", "its_parts_kJ_per_mol": {"ωB97M-V electronic energy": 92.0, "spin–orbit shift": 0.2, "ωB97M-V zero-point energy": 10.2, "heating to 298 K": -6.6}, "ωB97M-V_entropy_at_298_K_J_per_mol_K": -93, "ωB97M-V_Gibbs_energy_at_1_bar_kJ_per_mol": {"298 K": 123, "500 K": 144, "700 K": 165}, "D3(BJ)_dispersion's_part_of_PBE0's_value_kJ_per_mol": -5.8}, "saddle_in_ωB97M-V_with_PBE0's_charges_and_orders": {"imaginary_wavenumber_cm⁻¹": 539, "breaking": [{"bond": "H–H", "length_Å": 0.918, "order": 0.5}, {"bond": "Pd–O", "length_Å": 2.989, "order": 0.05}], "forming": [{"bond": "O–H", "length_Å": 1.475, "order": 0.21}, {"bond": "Pd–H", "length_Å": 1.636, "order": 0.35}], "moving_hydrogen's_intrinsic_charge_e": 0.17, "centre's_intrinsic_charge_e": 0.85, "atoms_Å": "Pd 0.000 0.000 0.000; F 5.606 0.719 -1.386; C 4.628 -0.192 -1.485; F 4.850 -1.134 -0.553; F 4.712 -0.761 -2.681; C 3.228 0.423 -1.246; O 2.316 -0.119 -1.885; C 3.180 1.502 -0.338; C 2.042 2.117 0.133; C 2.206 3.412 0.953; F 3.482 3.796 1.069; F 1.529 4.407 0.372; F 1.717 3.236 2.184; O 0.815 1.815 0.018; H 4.124 1.911 -0.020; F -1.389 0.774 4.389; C -0.699 -0.352 4.202; F 0.556 -0.154 4.611; F -1.241 -1.305 4.967; C -0.708 -0.728 2.709; O -0.186 0.160 1.992; C -1.266 -1.945 2.325; C -1.314 -2.354 1.000; C -1.958 -3.710 0.665; F -1.068 -4.499 0.061; F -2.403 -4.343 1.755; F -2.992 -3.529 -0.160; O -0.897 -1.769 -0.035; H -1.676 -2.590 3.081; H -0.031 -0.068 -1.634; H 0.883 -0.082 -1.541"}}, "rates": {"method": "Transition-state theory for this one path, with no tunnelling or recrossing, for a free precursor molecule in 100 Pa of the co-reactant. It's capped where the step or its reverse would outrun the collisions of hard spheres 5 Å across. Oxidative addition followed by reductive elimination, a common path on a centre with d electrons to spare, wasn't searched. It's the forward rate alone, in the high-pressure limit, so a small molecule at a reactor's pressure can be far slower, and a surface far faster. The rates aren't checked against measurements, and an error of 10 kJ/mol changes one 8-fold at 300 °C. The methods share their entropies, whose error can be tenfold too, and isn't in the spread.", "200 °C": {"log10_of_the_rate_per_s": {"ωB97M-V": -5.6, "PBE0-D3(BJ)": -4.1, "r²SCAN-D4": -6.3, "ωB97M(2)": -6.1}, "spread_across_methods_in_powers_of_ten": 2.2, "in_ωB97M-V": {"set_by": "the saddle", "ΔH_kJ_per_mol": 93, "log10_of_the_prefactor_of_exp(−ΔH/RT)_per_s": 4.7}}, "300 °C": {"log10_of_the_rate_per_s": {"ωB97M-V": -3.7, "PBE0-D3(BJ)": -2.5, "r²SCAN-D4": -3.1, "ωB97M(2)": -4.2}, "spread_across_methods_in_powers_of_ten": 1.7, "in_ωB97M-V": {"set_by": "the saddle", "ΔH_kJ_per_mol": 92, "log10_of_the_prefactor_of_exp(−ΔH/RT)_per_s": 4.7}}, "400 °C": {"log10_of_the_rate_per_s": {"ωB97M-V": -2.4, "PBE0-D3(BJ)": -1.4, "r²SCAN-D4": -1.9, "ωB97M(2)": -2.8}, "spread_across_methods_in_powers_of_ten": 1.4, "in_ωB97M-V": {"set_by": "the saddle", "ΔH_kJ_per_mol": 92, "log10_of_the_prefactor_of_exp(−ΔH/RT)_per_s": 4.7}}}, "species": [{"species": "Pd(hfac)2", "name": "bis(hexafluoroacetylacetonato)palladium", "formula": "C10H2F12O4Pd", "spin": "singlet", "spins_tried": ["singlet", "triplet"], "starts_relaxed": {"by the learned potential": 38, "by DFT, until clearly higher": 6}, "in_PBE0-D3(BJ)": {"bonds_to_the_centre": [{"ligand": "hfac", "count": 2, "binds": "by 2 of its 2 possible donor atoms", "distances_Å": {"Pd–O": [1.975, 1.976]}, "sum_of_those_bonds'_orders": 0.8, "ligand's_intrinsic_charge_e": -0.46}], "angles_degrees": {"O–Pd–O": [86, 94, 180]}, "centre's_charge_e": {"intrinsic": 0.92, "Bader": 1.04}, "dipole_moment_D": 0.0, "highest_filled_level_eV": -7.88, "orbital_gap_eV": 4.67, "zero_point_energy_kJ_per_mol": 358.6, "entropy_at_298_K_J_per_mol_K": 698, "strongest_harmonic_infrared_bands_[cm⁻¹,km/mol]": [[1213, 982], [1242, 995], [1280, 921], [1527, 438], [1679, 716]], "atoms_Å": "Pd 0.000 0.000 0.000; F -2.475 3.151 2.306; C -3.190 2.307 1.568; F -4.187 2.990 1.007; F -3.720 1.388 2.371; C -2.288 1.631 0.522; O -1.348 0.990 1.051; C -2.588 1.789 -0.826; C -1.826 1.212 -1.834; C -2.236 1.443 -3.298; F -1.248 2.041 -3.957; F -2.490 0.278 -3.887; F -3.324 2.205 -3.402; O -0.801 0.495 -1.737; H -3.445 2.381 -1.099; F 3.728 -1.382 -2.365; C 3.193 -2.303 -1.568; F 4.186 -2.992 -1.007; F 2.479 -3.142 -2.314; C 2.289 -1.630 -0.523; O 1.349 -0.989 -1.051; C 2.588 -1.789 0.825; C 1.826 -1.213 1.834; C 2.235 -1.446 3.298; F 3.328 -2.201 3.401; F 1.249 -2.054 3.953; F 2.481 -0.281 3.891; O 0.801 -0.496 1.737; H 3.445 -2.381 1.098"}}, {"species": "H2", "name": "hydrogen", "formula": "H2", "smiles": "[H][H]", "spin": "singlet"}, {"species": "PdH(hfac)", "name": "(hexafluoroacetylacetonato)hydridopalladium", "formula": "C5H2F6O2Pd", "spin": "singlet", "spins_tried": ["singlet", "triplet"], "starts_relaxed": {"by the learned potential": 30, "by DFT, until clearly higher": 5}, "in_PBE0-D3(BJ)": {"bonds_to_the_centre": [{"ligand": "H", "count": 1, "distances_Å": {"Pd–H": 1.51}, "bond_order": 0.8, "relaxed_force_constant_N_per_m": 281, "ligand's_intrinsic_charge_e": -0.11}, {"ligand": "hfac", "count": 1, "binds": "by 2 of its 2 possible donor atoms", "distances_Å": {"Pd–O": [1.99, 2.088]}, "sum_of_those_bonds'_orders": 0.66, "ligand's_intrinsic_charge_e": -0.55}], "angles_degrees": {"H–Pd–O": [86, 179], "O–Pd–O": [94]}, "centre's_charge_e": {"intrinsic": 0.66, "Bader": 0.66}, "dipole_moment_D": 1.67, "highest_filled_level_eV": -7.87, "orbital_gap_eV": 4.24, "zero_point_energy_kJ_per_mol": 199.0, "entropy_at_298_K_J_per_mol_K": 489, "strongest_harmonic_infrared_bands_[cm⁻¹,km/mol]": [[1203, 506], [1240, 437], [1280, 416], [1690, 292], [2204, 259]], "atoms_Å": "Pd 0.000 0.000 0.000; H -1.376 0.200 0.588; F 4.177 0.821 -3.196; C 3.745 0.056 -2.194; F 3.784 -1.213 -2.599; F 4.594 0.193 -1.177; C 2.319 0.415 -1.738; O 1.907 -0.291 -0.799; C 1.658 1.457 -2.399; C 0.376 1.891 -2.100; C -0.208 3.053 -2.925; F -0.515 4.070 -2.123; F -1.319 2.658 -3.543; F 0.639 3.502 -3.851; O -0.450 1.495 -1.235; H 2.180 1.959 -3.196"}}, {"species": "Hhfac", "name": "hexafluoroacetylacetone (enol)", "formula": "C5H2F6O2", "smiles": "O=C(/C=C(\\O)C(F)(F)F)C(F)(F)F", "spin": "singlet"}], "run_times": ["search over shapes, conformers and spins, with the learned potential OrbMol-v2, 4 runs (2 to 29 atoms): 10 to 231 s each on 4 vCPUs (AMD EPYC, Intel Xeon).", "PBE0-D3(BJ) relaxations and vibrations, in the DFT code (29 atoms): 1,895 s on 16 vCPUs (AMD EPYC).", "single points in four functionals, with PBE0's charges and bond orders, in the DFT code, 3 runs (29 to 31 atoms): 541 to 736 s each on 16 vCPUs (AMD EPYC).", "PBE0-D3(BJ) relaxations and vibrations, in the DFT code (2 atoms): 3 s on 4 vCPUs (AMD EPYC).", "single points in four functionals, with PBE0's charges and bond orders, in the DFT code, 2 runs (2 atoms): 7 to 10 s each on 4 vCPUs (AMD EPYC).", "PBE0-D3(BJ) relaxations and vibrations, in the DFT code, 2 runs (15 to 16 atoms): 81 to 846 s each on 8 vCPUs (AMD EPYC).", "single points in four functionals, with PBE0's charges and bond orders, in the DFT code, 2 runs (15 to 16 atoms): 58 to 600 s each on 8 vCPUs (AMD EPYC).", "PBE0 single points without and with spin–orbit coupling, in the DFT code, 3 runs (29 to 31 atoms): 48 to 60 s each on 16 vCPUs (AMD EPYC).", "PBE0 single points without and with spin–orbit coupling, in the DFT code, 2 runs (2 atoms): 3 s each on 4 vCPUs (AMD EPYC).", "PBE0 single points without and with spin–orbit coupling, in the DFT code, 2 runs (15 to 16 atoms): 8 to 44 s each on 8 vCPUs (AMD EPYC).", "search for the saddle point, with the learned potential OrbMol-v2 (31 atoms): 680 s on 4 vCPUs (AMD EPYC).", "PBE0-D3(BJ) saddle search and vibrations, in the DFT code (31 atoms): 730 s on 16 vCPUs (AMD EPYC).", "ωB97M-V saddle search, relaxations and vibrations, in the DFT code (31 atoms): 164 s on one H200."]}